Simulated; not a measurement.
{"formula": "InBi", "space_group": "Immm", "property": "band gap", "method": {"name": "HSE06, without phonons or spin–orbit coupling, but for the values that name the coupling", "program": "dft", "known_error": "In our tests HSE06 closed several narrow gaps, of up to 0.3 eV, and an optical one of 0.75 eV. A zero can also be false where the real crystal has a lower symmetry."}, "caution": "The crystal's structure or ground state is in some doubt; see the notes after the results.", "values": {"band_gap_eV": 0.0, "band_gap_with_spin_orbit_eV": 0.0}, "structure": {"cell": {"a": 3.355, "b": 5.623, "c": 6.215}, "sites": [["In", "2a", 0, 0, 0], ["Bi", "2c", 0.5, 0.5, 0]], "relaxed_in": "r²SCAN+rVV10", "starting_structure": "a calculated one from the Alexandria database"}, "ground_state": {"method": "r²SCAN+rVV10", "program": "dft", "energy_above_hull_meV_per_atom": 35, "band_gap_eV": 0.0, "band_gap_with_spin_orbit_eV": 0.0, "magnetic_order": "none"}, "notes_on_the_results": {"notes": ["When HSE06 is made self-consistent with spin–orbit coupling, there is still no gap.", "The remaining notes are on the crystal's structure and ground state.", "The crystal's relaxation began in space group Pmmn with 4 atoms in the primitive cell, and ended within 0.03 Å of the higher symmetry of space group Immm.", "The crystal lies 35 meV per atom above another structure of this formula, one from the Materials Project in space group F-43m.", "Another structure of this formula, a measured one (COD 9008957) in space group P4/nmm, lies 22 meV per atom below the crystal."]}, "run_times": {"this_property": ["HSE06 single point with band energies (2 atoms, 375 k-points, bands at 9 k-points): 11 s on 16 vCPUs (AMD EPYC).", "r²SCAN+SOC single point with band energies (2 atoms, 500 k-points, with a search for the band edges over many further k-points): 15 s on 4 vCPUs (AMD EPYC).", "HSE06+SOC single point with band energies (2 atoms, 375 k-points, bands at 3 k-points): 51 s on 16 vCPUs (AMD EPYC).", "r²SCAN single point, 2 runs (2 atoms): 5 s (160 k-points) and 15 s (3,600 k-points) on 4 vCPUs (AMD EPYC).", "r²SCAN single point with band energies (2 atoms, 768 k-points, bands at 549 k-points): 9 s on 4 vCPUs (AMD EPYC).", "Together these used 19 vCPU-minutes."]}}